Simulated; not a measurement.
{"formula": "KPt5Ge2", "space_group": "Immm", "property": "optical response and colour of a metal", "method": {"name": "r²SCAN", "program": "dft", "known_error": "In our tests on 21 metals, its reflectance near 633 nm missed the measured one by 4 percentage points in the median, but by 19 to 28 in copper, TiN and AuAl₂, and in an earlier test by 38 in VN."}, "notes": ["The spectrum is that of independent particles, without local fields or spin–orbit coupling. The free electrons' damping isn't calculated, but taken as 0.1 eV. The transitions between bands are smeared by 0.1 eV, and their lifetimes, which would smooth peaks and dips, are left out.", "A reflectance is a flat surface's at normal incidence, and the colour is that of its mirror reflection in daylight. They and ε are means over polarisations. The film is free-standing and has that mean ε, and the sunlight is AM1.5G. The sphere is far smaller than the wavelength, and a value for a range is a mean over photon energy.", "The lowest plasmon is taken as the first energy at which ε₁ rises through zero with an ε₂ under 2, or under 5 if that zero is sharp. The strongest peak of energy loss can lie far higher. Over 8 eV ε₁ often grazes zero, so the plasmon can be many eV wide, and another zero could have counted. Its energy hasn't been tested against measurement."], "values": {"unscreened_plasma_energy_of_free_electrons_eV": 4.42, "least_unscreened_plasma_energy_over_polarisations_eV": 3.47, "polarisation_of_plasmon_and_onset": "along b", "lowest_plasmon_eV": 13.85, "interband_onset_eV": null, "reflectance_percent": {"450 nm": 58, "550 nm": 55, "633 nm": 57, "650 nm": 57}, "permittivity_at_633_nm": {"ε1": -2.2, "ε2": 21}, "interband_ε2": {"0.5 eV": 31, "0.75 eV": 36, "1 eV": 28, "1.25 eV": 27, "1.5 eV": 27, "2 eV": 21, "3 eV": 11, "5 eV": 5.3}, "plasmonic_quality_−ε1/ε2_at_633_nm": 0.1, "colour_CIELAB": {"L*": 79, "a*": 1, "b*": -2, "C*": 3}, "sunlight_absorbed_by_an_opaque_piece_percent": 41, "daylight_through_a_10_nm_film_percent": 22, "width_of_hyperbolic_range_eV": 0.0, "absorption_of_a_small_sphere_in_water_um2_per_um3": {"400 to 700 nm": 16, "700 to 1350 nm": 5.1}, "mean_interband_ε2_from_800_to_2500_nm": 30}, "structure": {"cell": {"a": 3.959, "b": 7.245, "c": 9.888}, "sites": [["K", "2a", 0, 0, 0], ["Pt", "2d", 0.5, 0, 0.5], ["Pt", "8l", 0, 0.1923, 0.3492], ["Ge", "4j", 0.5, 0, 0.2513]], "relaxed_in": "r²SCAN", "starting_structure": "a calculated one from the Open Quantum Materials Database"}, "ground_state": {"method": "r²SCAN", "program": "dft", "energy_above_hull_meV_per_atom": 1, "magnetic_order": "none"}, "notes_on_the_results": {"notes": ["The free electrons' plasma energy is 4.42 eV (4.1 along a, 5.4 along b and 3.5 along c). The plasmon is given for light polarised along b, where the crystal conducts best. That polarisation's ε₁ first rises through zero at 4.24 eV, but with an ε₂ of 6.7 that is too damped to count as a plasmon. The lowest zero that is sharp, or has little loss, is the plasmon at 13.85 eV.", "For light polarised along b, the ε₂ of the transitions between bands is already over 1 at 0.3 eV, the lowest energy that is looked at, so no onset is given. A clear window, in which it stays under 1 just above the plasmon, is looked for only where the plasmon lies under 5 eV.", "The absorption of a small sphere of it in water has no strong, clear peak between 0.5 and 5 eV, but rises to 70 μm² per μm³ by 5 eV. The sphere's plasmon needs ε₁ near −3.5 and a small ε₂.", "From 0.83 eV to 1.82 eV, ε₁ is negative for one polarisation and positive for another, and that is the widest of several such stretches. But to count as hyperbolic it has to be larger in size than ε₂ in both, and no such range is 0.05 eV wide. Within that stretch it comes nearest at 1.15 eV, where ε is 11 + 25i along a, −11 + 25i along b and 3.7 + 34i along c."]}, "run_times": {"this_property": ["r²SCAN single point with independent-particle optics (8 atoms, 540 k-points, 270-point k-mesh for the optics, 133 bands, k·p interpolation between the k-points): 2.7 min on 4 vCPUs (Intel Xeon)."]}}